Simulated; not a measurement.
{"step": "CCCCC* → CCC* + C2*", "face": "η₂-CuAl(001)", "about": "Part of a network of reactions for the thermal atomic layer deposition of CuAl on itself. The slab was cut from the crystal at rev-vdW-DF2's lattice (a = 12.064, b = 4.085, c = 6.914 Å), and is 11.3 Å thick, with its lowest 70% of atoms held and Al and Cu outermost. That cell is monoclinic, with β = 124.9°. In rev-vdW-DF2 it had the lowest surface energy of 43 endings of 6 low-index faces that aren't polar, each in its smallest cell, at chemical potentials midway between those of the film's equilibria with its two neighbouring solids. In rev-vdW-DF2's tests of this slab with Cl, CO and an adatom, a finer k-mesh than the energies' moved an energy of adsorption by up to 0.02 eV (1.6%), a wider cell (where the site was the same) by 0.01 eV (1.1%), and more held layers by 0.05 eV (3.6%), where the percentages are of those energies' mean size. The film is taken to be this form of the crystal, though it may grow in another, or be amorphous.", "method": "Plane-wave PAW DFT in our DFT code. rev-vdW-DF2 made the structures and vibrations, from starts that learned potentials proposed, and r²SCAN+rVV10, optB88-vdW and RPBE are single points on those structures. optB88-vdW is close kin to rev-vdW-DF2, so their agreement shows little, and RPBE has no dispersion, so it binds large fragments too weakly. A star marks what is adsorbed. Each fragment is alone in its cell on a clean face, where a film that grows is crowded and rough. Energies are electronic, with no zero-point energy unless they say so. The slab is Al60Cu55, with its lowest 80 atoms held, in a cell of 1.23 nm² by 27.5 Å, with a dipole correction. Its k-mesh is 2×2 shifted for structures and 3×3 shifted for energies, which are extrapolated from a Gaussian smearing of 0.2 eV. Each energy had a search for lower electronic states. rev-vdW-DF2's also tested for a magnet, and the other methods have spin only where it found one. Wavenumbers are with the slab held still, so by the reduced mass the stretch of a bond to one of its atoms is too low, by up to about half where that atom is much the lighter. Reactants and products are each at their lowest found, and apart, from runs that aren't among those timed here. Atoms count as bonded within 1.22 times the sum of their covalent radii plus 0.1 Å, and hollows of different stacking aren't told apart.", "search": "The learned potential PET-MAD began 18 scans and 40 guesses with the bonds half made, and refined the lowest, which it also tried at 24 other places. Another learned potential climbed from 32 copies of the lowest tops. A second search began from a low pose of CCCCC* that DFT had relaxed. DFT tried 4 of the lowest paths, and a lower one may exist. Moves between sites and conformers are taken to be faster than the step. One calculator jumped between all these structures, which is the likely cause of any warning on its trajectory's energy.", "known_errors": ["Against 15 barriers of small molecules on Ru, Rh, Ir and NiAl, derived from measurements (three are those of functionals that match molecular beams, one of them RPBE), the mean absolute error was 0.41 eV (46% of the mean size) in rev-vdW-DF2, 0.50 (55%) in r²SCAN+rVV10, 0.35 (39%) in optB88-vdW and 0.16 (18%) in RPBE. On average rev-vdW-DF2 put the 7 from the gas 0.56 eV (77%) too low, the 5 splittings on the surface 0.29 eV (31%) too low and the 3 recombinations 0.28 eV (22%) too high. In rev-vdW-DF2, 29 differences between them of over 0.2 eV (0.87 on average) were 58% off, and 86% had the right sign. So rev-vdW-DF2 missed our pass mark (0.2 eV and 25%, with differences under 50% off and 85% right in sign). RPBE met it. Trends between faces are barely tested. No measured case had a halogen, a precursor or a large ligand, or was on Mo or a silicide.", "No measured case had B, Si, P, a bare cluster or a C–C scission, and the error in an energy of formation grows with each atom.", "A random 162 steps were searched again on PET-MAD alone, about three times as hard and from another seed. In rev-vdW-DF2 its top was over 0.1 eV lower (about 14% of a typical barrier) in 24, and that much higher in 11. Only 10 of the lower ones were converged saddles that lead to the products, and those were at most 0.5 eV lower.", "As a test of the program alone, VASP made r²SCAN+rVV10 single points on the same structures for 1099 steps of smaller fragments without spin. Its barriers differed from our DFT code's by a mean 0.004 eV (0.6% of their mean size), and by at most 0.03."], "outcome": "The top is a saddle that was converged on DFT's forces, with a negative curvature along its mode. DFT relaxations from its two sides gave the structures before and after it. Those could stop at 0.05 eV/Å, so either may be a shelf and no true minimum.", "top_above_the_reactants_eV": {"rev-vdW-DF2": 1.74, "r²SCAN+rVV10": 1.5, "optB88-vdW": 1.85, "RPBE": 1.96, "range": "0.46 eV, 26% of their mean size (0.35 eV without RPBE)"}, "reaction_energy_eV": {"rev-vdW-DF2": 1.25, "r²SCAN+rVV10": 0.95, "optB88-vdW": 1.32, "RPBE": 1.38, "range": "0.43 eV, 35% of their mean size (0.37 eV without RPBE)", "signs": "agree"}, "rates": {"about": "By transition-state theory, at kT/h over the highest in free energy of the top and the two sides, with no tunnelling, diffusion or count of equivalent paths. Where two fragments meet, a constant is per site, and is to be multiplied by both coverages. The adsorbate's atoms vibrate harmonically on a rigid slab, with imaginary modes and those under 50 cm⁻¹ raised to that, which understates the entropy of what is loosely bound.", "°C": [200, 300, 400], "forward": {"rev-vdW-DF2_zero_point_change_to_the_top_eV": -0.07, "rev-vdW-DF2_prefactor_over_the_top_at_300_°C_per_s": "5.1e+12", "log10_rate_constant_per_s": {"rev-vdW-DF2": [-5.1, -2.0, 0.2], "r²SCAN+rVV10": [-2.6, 0.1, 2.0], "optB88-vdW": [-6.3, -3.0, -0.6], "RPBE": [-7.6, -4.0, -1.5], "range": [5.0, 4.1, 3.5], "range_without_RPBE": [3.7, 3.1, 2.6]}}, "backward": {"rev-vdW-DF2_zero_point_change_to_the_top_eV": 0.0, "rev-vdW-DF2_prefactor_over_the_top_at_300_°C_per_s": "2.9e+12", "log10_rate_constant_per_s": {"rev-vdW-DF2": [7.3, 8.2, 8.8], "r²SCAN+rVV10": [6.6, 7.6, 8.3], "optB88-vdW": [6.8, 7.8, 8.5], "RPBE": [6.3, 7.4, 8.1], "range": [1.0, 0.8, 0.7], "range_without_RPBE": [0.7, 0.6, 0.5]}}}, "in_rev-vdW-DF2": {"apart": {"CCCCC*": "C to 2 Al (×2); C to 1 Al (×3)", "C2*": "C to 1 Al and 1 Cu (×2)", "CCC*": "C to 2 Al and 1 Cu; C to 1 Al and 1 Cu; C to 2 Al"}, "along_the_path": {"before": {"eV_against_the_top_on_the_structures_mesh": -0.66, "parting_C3–C4_Å": 1.43, "bonded": "C to 1 Al and 1 Cu (×2); C to 1 Al; C to 2 Al and 1 Cu"}, "top": {"eV_against_the_top_on_the_structures_mesh": 0.0, "parting_C3–C4_Å": 2.11, "bonded": "C to 2 Al and 2 Cu (×2); C to 1 Al (×2); C to 2 Al and 1 Cu"}, "after": {"eV_against_the_top_on_the_structures_mesh": -0.34, "parting_C3–C4_Å": 3.04, "bonded": "C to 2 Al and 2 Cu (×2); C to 1 Al (×2); C to 2 Al"}}, "at_the_top": {"bonds_to_the_slab_Å": {"C1–Cu(s)": [1.93, 2.14], "C1–Al(s)": [2.12, 2.19], "C2–Al(s)": [2.43], "C3–Al(s)": [1.92], "C4–Cu(s)": [1.97, 2.37], "C4–Al(s)": [2.21, 2.5], "C5–Al(s)": [2.02, 2.02], "C5–Cu(s)": [2.31]}, "own_bonds_Å": {"C1–C2": 1.35, "C2–C3": 1.29, "C4–C5": 1.34}, "bader_charge_e": -3.94, "bader_charges_e": {"C1": -1.19, "C2": -0.45, "C3": -0.49, "C4": -0.61, "C5": -1.2}, "work_function_eV": {"clean": 4.09, "with_it": 4.72}, "d_band_centre_of_the_bonded_atoms_when_clean_eV": -3.64, "largest_move_of_a_slab_atom_Å": 0.65, "wavenumbers_cm-1": "299i 201 261 276 295 329 366 442 455 512 588 590 1179 1370 1711", "structure_Å": "C1 0.00 0.00 0.72; C2 -0.43 -1.01 1.51; C3 -1.13 -1.96 2.05; C4 -2.96 -1.53 1.09; C5 -3.16 -0.21 0.97; Cu(s) -0.26 -0.49 -1.34; Al(s) 1.87 -0.80 -0.10; Al(s) -1.76 1.13 0.40; Cu(s) 1.01 1.55 0.17; Al(s) -1.41 -2.96 0.43; Cu(s) -2.80 -0.93 -1.20; Cu(s) -3.93 -2.91 0.07; Al(s) -5.00 -0.43 0.17"}}, "run_times": ["a search for a fragment's poses with the learned potential PET-MAD (120 atoms): 803 s on 16 vCPUs (AMD EPYC).", "a search for a step's saddles with the learned potential PET-MAD, 2 runs (120 atoms): 736 to 1,137 s each on 16 vCPUs (AMD EPYC).", "rev-vdW-DF2 search for a saddle and its ends in our DFT code, with the learned potential PET-MAD choosing the steps, 3 runs (120 atoms): 729 to 2,785 s each on 16 vCPUs (AMD EPYC, Intel Xeon).", "rev-vdW-DF2 relaxation of a slab in our DFT code (115 atoms): 109 s on 16 vCPUs (Intel Xeon).", "rev-vdW-DF2 single point on a slab in our DFT code, with a search for lower electronic states, 3 runs (115 to 120 atoms): 61 to 696 s each on 16 vCPUs (AMD EPYC, Intel Xeon).", "r²SCAN+rVV10 single point on a slab in our DFT code, with a search for lower electronic states, 2 runs (115 to 120 atoms): 171 to 218 s each on 16 vCPUs (AMD EPYC).", "optB88-vdW single point on a slab in our DFT code, with a search for lower electronic states, 2 runs (115 to 120 atoms): 84 to 266 s each on 16 vCPUs (AMD EPYC, Intel Xeon).", "RPBE single point on a slab in our DFT code, with a search for lower electronic states, 2 runs (115 to 120 atoms): 43 to 62 s each on 16 vCPUs (AMD EPYC, Intel Xeon).", "searches for saddles and their ends with a learned potential, and not DFT (120 atoms): 17 s on one shared H100.", "rev-vdW-DF2 force constants of an adsorbate by finite differences in our DFT code (120 atoms): 724 s on 16 vCPUs (AMD EPYC)."]}